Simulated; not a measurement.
{"formula": "Nb2.5V2.5Se4", "space_group": "I4/m", "property": "random alloy", "of": {"alloy": "(Nb1-xVx)5Se4", "x": 0.5}, "method": {"name": "r²SCAN on a special quasirandom cell of 54 atoms, at 0 K and without the entropy of mixing", "program": "The DFT code, and icet 4.0 for the arrangement", "known_error": "We have no test on such alloys, and in our tests on eight alloys of two metals, the mixing energy missed the measured or fitted one by 17 meV per atom on average, and by 48 in Cu–Au."}, "notes": ["In our tests on metals, r²SCAN made strong magnets' moments 14% too large on average, and gave moments to many that have no magnetic order, which can also shift a mixing energy.", "Without a U, r²SCAN's gap in a compound with moments on an open d shell can be several times too narrow, or missing.", "Nb is spread evenly over 2 kinds of site, though real atoms may prefer one.", "The formation energy is relative to bcc V, bcc Nb and trigonal Se."], "caution": "Some of these results are doubtful; see the notes after them.", "structure": {"cell": {"a": 9.673, "c": 3.556}, "sites": [[{"Nb": 0.5, "V": 0.5}, "2a", 0, 0, 0], [{"Nb": 0.5, "V": 0.5}, "8h", 0.3126, 0.384, 0], ["Se", "8h", 0.0643, 0.2765, 0]], "relaxed_in": "r²SCAN", "starting_structure": "one between the relaxed Nb5Se4 and V5Se4, both begun in the structure of Nb5Se4, which is a calculated one from the Materials Project"}, "values": {"mixing_energy_meV_per_atom": 57.6, "interaction_parameter_eV_per_shared_site": 0.415, "formation_energy_eV_per_atom": -0.781, "net_spin_moment_μB_per_atom": null, "mean_sizes_of_spin_moments_in_atomic_spheres_μB": {"V": 1.44, "Nb": 0.11}, "density_g_per_cm3": 6.74, "volume_Å3_per_atom": 18.48, "volume_above_vegards_law_percent": -1.2}, "ground_state": {"method": "r²SCAN", "program": "dft", "energy_above_hull_meV_per_atom": 115}, "notes_on_the_results": {"notes": ["Those differ slightly, which adds to the error of any difference between the runs, and can by itself fail a check.", "V5Se4 relaxes far from this structure, into space group C2/m, and the mixing energy and Vegard's law are taken from that form.", "Among measured and predicted phases the hull is of VSe (P6_3/mmc), Nb2Se (C2/m) and Nb3Se4 (P6_3/m), and lies 57 meV per atom below those end members.", "The mixing energy takes the end members on the cell's own k-points, and would be 57.5 meV per atom with them on their usual meshes. In our tests on small cells of metals, the k-points left errors of up to 4 meV per atom in the mixing energy.", "The cell's spins were started in the antiferromagnetic order that was found for V5Se4. No other start was tried, so a lower state may exist, and a real alloy's spins may be disordered. The mixing energy is taken from each end member's own lowest state, which for Nb5Se4 has no moments.", "The cell's net moment of 0.01 μB per atom doesn't count as a value, since it depends on how this one arrangement shares the atoms between the two directions of spin.", "The structure is the supercell's average, in Nb5Se4's symmetry, and the atoms lie up to 0.20 Å from its sites. A learned potential took the relaxation's first steps, and DFT finished it."]}, "run_times": {"this_property": ["r²SCAN single point, 12 runs: from 7 s (9 atoms, 81 k-points, spin-polarised) to 3.0 min (18 atoms, 96 k-points, spin-polarised, light settings) on 4 vCPUs, summing to 6.9 min.", "r²SCAN relaxation (9 atoms, 324 k-points, 6 steps): 16 s on 4 vCPUs (Intel Xeon 6975P-C).", "r²SCAN single point with band energies (9 atoms, 324 k-points, bands at 180 k-points): 20 s on 4 vCPUs (AMD EPYC 9R45).", "The learned potential PET-OMat, first guess at the structure, which DFT may not use (9 atoms): 9 s on 4 vCPUs (AMD EPYC).", "r²SCAN single point, 5 runs (9 atoms, spin-polarised): from 40 s (81 k-points) to 4.2 min (180 k-points, light settings) on 4 vCPUs (Intel Xeon), summing to 8.9 min.", "r²SCAN relaxation, 12 runs (spin-polarised): from 15 s (9 atoms, 240 k-points, 2 steps) to 7.7 min (54 atoms, 36 k-points, 4 steps) on 16 vCPUs, summing to 14 min.", "r²SCAN single point, 12 runs (9 atoms): from 12 s (180 k-points, light settings) to 95 s (192 k-points, spin-polarised, light settings) on 4 vCPUs (Intel Xeon), summing to 7.3 min.", "r²SCAN single point, 22 runs (spin-polarised): from 6 s (18 atoms, 90 k-points, light settings) to 9.7 min (54 atoms, 96 k-points) on 16 vCPUs, summing to 18 min.", "r²SCAN single point with band energies, 2 runs (18 atoms, 324 k-points, spin-polarised): 70 s (bands at 30 k-points) and 73 s (bands at 205 k-points) on 16 vCPUs (Intel Xeon).", "The learned potential PET-OMat, relaxations of the shaken end members, with the choice of their supercell (54 atoms): 22 s on 4 vCPUs (AMD EPYC).", "icet and the learned potential PET-OMat, search for a special quasirandom structure, and its relaxation to start DFT from (54 atoms): 34 s on 4 vCPUs (AMD EPYC).", "r²SCAN relaxation, unconverged (54 atoms, 36 k-points, spin-polarised, 6 steps): 12 min on 16 vCPUs (Intel Xeon).", "Together these used 14 vCPU-hours.", "Its runs, timed or not, include those on its pure end members."]}}